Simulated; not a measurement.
{"formula": "Sc4Cr2In3C3", "space_group": "C2/c", "property": "plasma frequency and Fermi velocity", "method": {"name": "r²SCAN", "program": "The DFT code and BoltzTraP2 26.3.1", "known_error": "In our tests on 28 metals, its plasma frequencies missed the measured ones by 13% in the median and were mostly too high, most of all in the magnets Fe and FeSn, at 1.7 and 2.6 times the measured."}, "notes": ["BoltzTraP2 interpolated the bands from 3094 irreducible k-points. The sums over the Fermi surface are at 300 K, without spin–orbit coupling. The plasma frequency is Drude's, unscreened. All electrons are taken to have one mean free path λ, which isn't calculated. Correlations that make electrons heavier are left out.", "These are the figures of the magnetic order that is given, and can change much with that order.", "The remaining notes are on the crystal's structure and ground state.", "r²SCAN puts the magnetic metals Cr, Fe and Co too low in energy beside many of their compounds, so one that has been made can seem unstable, most of all where that element is among its competing phases.", "r²SCAN can give a metal moments that are too large, or that the real one lacks, and can choose the wrong order."], "values": {"plasma_frequency_eV": 3.14, "rms_fermi_velocity_1e5_m_per_s": 4.4, "resistivity_times_mean_free_path_1e-16_ohm_m2": 26.1, "lowest_plasma_frequency_eV": 0.81, "highest_plasma_frequency_eV": 3.81, "resistivity_times_mean_free_path_along_best_axis_1e-16_ohm_m2": 18.2, "resistivity_times_mean_free_path_along_worst_axis_1e-16_ohm_m2": 162}, "structure": {"cell": {"a": 9.676, "b": 5.592, "c": 14.965, "beta": 102.61}, "sites": [["Sc", "8f", 0.1119, 0.0769, 0.0836], ["Sc", "8f", 0.2187, 0.086, 0.4164], ["Cr", "8f", 0.0634, 0.4132, 0.9317], ["In", "4e", 0, 0.8887, 0.25], ["In", "8f", 0.1531, 0.4293, 0.2483], ["C", "4c", 0.25, 0.25, 0], ["C", "8f", 0.0787, 0.264, 0.5]], "relaxed_in": "r²SCAN", "starting_structure": "a calculated one from the Open Quantum Materials Database"}, "ground_state": {"method": "r²SCAN", "program": "dft", "energy_above_hull_meV_per_atom": 38, "magnetic_order": "antiferromagnetic"}, "notes_on_the_results": {"notes": ["The plasma frequency is 3.81 eV at 2° from a, 3.80 along b and 0.81 at 2° from the normal to the ab plane, with a root mean square of 3.14. On their own k-mesh, these sums have 0.32 states per eV and atom at the Fermi level.", "The resistivity times λ is 18.2 × 10⁻¹⁶ Ω m² along b, 18.5 at 3° from a and 162 at 3° from the normal to the ab plane, with a harmonic mean of 26.1."]}, "run_times": {"this_property": ["r²SCAN single point with band energies, 16 runs (24 atoms, 243 k-points, spin-polarised): from 70 s (bands at 61 k-points) to 11 min (bands at 516 k-points) on 16 vCPUs, summing to 95 min.", "BoltzTraP2, band interpolation and Boltzmann transport, 5 runs (24 atoms, 18 bands): from 6 s (61 irreducible k-points) to 43 s (3,094 irreducible k-points) on 4 vCPUs (AMD EPYC), summing to 72 s.", "Together these used 25 vCPU-hours."]}}